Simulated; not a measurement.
{"formula": "AgBiP2Se6", "space_group": "R-3", "property": "Raman spectrum", "method": {"name": "harmonic modes at Γ, from force constants by displacements in r²SCAN+rVV10, and Born charges and Raman tensors by perturbation theory in r²SCAN, with Placzek's formula for a powder's areas at 532 nm and 300 K, off resonance", "program": "The DFT code, with our own scripts for the modes, their symmetries and their areas", "known_error": "In our tests on 40 insulators, half of 110 measured Raman lines were met within 1.4%, and nine in ten within 7%; the line of largest area was the one that is measured strongest in 8 of 10 crystals (whose spectra we took from memory), and no efficiency was set against a measured one."}, "notes": ["Strongest means of largest area. Widths aren't calculated, and a narrow line may stand taller.", "Only a few kinds of bond are examined in naming a mode's motion, so it may also stretch others.", "The vibrations are calculated without spin–orbit coupling, which can shift them with such heavy atoms.", "The remaining notes are on the crystal's structure and ground state.", "r²SCAN+rVV10 puts Cu's and Ag's filled d levels too high, so such a compound's gap is typically 0.6 to 1.1 eV too narrow, and can close.", "With spin–orbit coupling a gap in r²SCAN+rVV10 is usually too narrow, so it needn't be nearer the real one than the gap without."], "caution": "Some of these results are doubtful; see the notes after them.", "values": {"lines_allowed_by_symmetry": 20, "strongest_line_cm-1": 143, "strongest_line_percent_of_area": 22, "strongest_line_efficiency_1e-9_per_cm_per_sr": 6400, "total_efficiency_1e-9_per_cm_per_sr": 29000, "lines": [{"frequency_cm-1": 22, "symmetry": "Eg", "area_percent_of_strongest": null, "kinetic_energy_and_motion": "Se 46%, Bi 27%, Ag 21%"}, {"frequency_cm-1": 24, "symmetry": "Ag", "area_percent_of_strongest": null, "kinetic_energy_and_motion": "Ag 61%, Se 26%"}, {"frequency_cm-1": 36, "symmetry": "Ag", "area_percent_of_strongest": null, "kinetic_energy_and_motion": "Se 47%, Bi 41%"}, {"frequency_cm-1": 41, "symmetry": "Eg", "area_percent_of_strongest": null, "kinetic_energy_and_motion": "Ag 56%, Se 32%"}, {"frequency_cm-1": 69, "symmetry": "Eg", "area_percent_of_strongest": 3, "kinetic_energy_and_motion": "Se 72%"}, {"frequency_cm-1": 80, "symmetry": "Ag", "area_percent_of_strongest": 29, "kinetic_energy_and_motion": "Se 68%, Ag 26%; stretches Ag–Se"}, {"frequency_cm-1": 91, "symmetry": "Eg", "area_percent_of_strongest": 2, "kinetic_energy_and_motion": "Se 55%, Bi 39%"}, {"frequency_cm-1": 101, "symmetry": "Ag", "area_percent_of_strongest": 22, "kinetic_energy_and_motion": "Se 51%, Bi 24%, P 24%"}, {"frequency_cm-1": 112, "symmetry": "Ag", "area_percent_of_strongest": 38, "kinetic_energy_and_motion": "Se 88%; bends P₂Se₆ groups"}, {"frequency_cm-1": 115, "symmetry": "Eg", "area_percent_of_strongest": 42, "kinetic_energy_and_motion": "Se 92%; bends P₂Se₆ groups"}, {"frequency_cm-1": 120, "symmetry": "Eg", "area_percent_of_strongest": 23, "kinetic_energy_and_motion": "Se 84%; bends P₂Se₆ groups"}, {"frequency_cm-1": 143, "symmetry": "Ag", "area_percent_of_strongest": 100, "kinetic_energy_and_motion": "Se 99%; bends P₂Se₆ groups"}, {"frequency_cm-1": 145, "symmetry": "Eg", "area_percent_of_strongest": 61, "kinetic_energy_and_motion": "Se 92%; bends P₂Se₆ groups"}, {"frequency_cm-1": 158, "symmetry": "Eg", "area_percent_of_strongest": 22, "kinetic_energy_and_motion": "Se 93%; bends P₂Se₆ groups"}, {"frequency_cm-1": 182, "symmetry": "Ag", "area_percent_of_strongest": 6, "kinetic_energy_and_motion": "Se 79%; bends P₂Se₆ groups"}, {"frequency_cm-1": 212, "symmetry": "Ag", "area_percent_of_strongest": 96, "kinetic_energy_and_motion": "Se 96%; stretches P–P"}, {"frequency_cm-1": 297, "symmetry": "Ag", "area_percent_of_strongest": 2, "kinetic_energy_and_motion": "P 57%, Se 41%; stretches P–Se symmetrically"}, {"frequency_cm-1": 426, "symmetry": "Eg", "area_percent_of_strongest": 2, "kinetic_energy_and_motion": "P 83%, Se 17%; stretches P–Se antisymmetrically"}, {"frequency_cm-1": 437, "symmetry": "Eg", "area_percent_of_strongest": 5, "kinetic_energy_and_motion": "P 83%, Se 17%; stretches P–Se antisymmetrically"}, {"frequency_cm-1": 453, "symmetry": "Ag", "area_percent_of_strongest": 6, "kinetic_energy_and_motion": "P 94%; stretches P–Se symmetrically"}], "optical_modes_by_where_symmetry_allows_them": {"Raman": "10Ag + 10Eg", "infrared": "9Au + 9Eu"}, "mean_electronic_permittivity": 9.01}, "structure": {"cell": {"a": 6.665, "c": 40.044}, "sites": [["Ag", "6c", 0, 0, 0.0932], ["Bi", "6c", 0, 0, 0.4125], ["P", "6c", 0, 0, 0.2223], ["P", "6c", 0, 0, 0.2789], ["Se", "18f", 0.0009, 0.3746, 0.6274], ["Se", "18f", 0.0113, 0.6475, 0.8716]], "relaxed_in": "r²SCAN+rVV10", "starting_structure": "a measured one from the Crystallography Open Database"}, "measured": ["The measured highest Raman-active phonon that isn't an LO mode is 461 cm⁻¹, at room temperature, by Raman spectroscopy, on a thin flake (Ummah et al., Advanced Science, 2025).", "A measured frequency includes anharmonicity, which a harmonic one leaves out, and a mode that the measurement doesn't see can lie higher."], "ground_state": {"method": "r²SCAN+rVV10", "program": "dft", "energy_above_hull_meV_per_atom": 0, "magnetic_order": "none"}, "notes_on_the_results": {"notes": ["Its lines under 50 cm⁻¹ aren't counted among the strongest, in the shares or in the efficiencies. They lie close to the laser's own line, and their areas go nearly as the inverse square of an unsure frequency. As calculated, and in percent of the strongest line above 50 cm⁻¹, those areas are 2 at 22, 25 at 24, 1 at 36 and 16 at 41 cm⁻¹.", "The line at 212 cm⁻¹ is 96% as strong as the strongest, so a small error could make them change places.", "In the vibration at 143 cm⁻¹, with the largest move of an atom taken as 0.1 Å, the first-order changes of length include +0.06 Å for P–P (2.27 Å long), +0.03 to +0.04 Å for Ag–Se (2.77 to 3.01 Å long, and changing most at 3.01) and +0.07 to +0.09 Å for Bi–Se (2.95 to 2.96 Å long).", "For the three strongest lines above 50 cm⁻¹, the sites with at least 15% of the kinetic energy are: Se1 (56%) and Se2 (43%) in the Ag line at 143 cm⁻¹; Se2 (51%) and Se1 (45%) in the Ag line at 212 cm⁻¹; Se2 (47%) and Se1 (46%) in the Eg line at 145 cm⁻¹. An element's sites are numbered in the structure's order.", "With a least direct gap of only 1.67 eV in r²SCAN+rVV10, the Raman strengths are rough, and in our test a gap of 1.2 eV gave ZnO the wrong strongest line. They grow fast as a gap narrows, so any error in the gap shows in them, and a laser of 2.33 eV that is near the real gap, or above it, gives other strengths, by resonance.", "The lowest frequency is too near zero to tell whether the crystal would distort, since for such a vibration a real one under 20 cm⁻¹ can't be told from an imaginary one.", "A separate calculation of its harmonic spectrum, by frozen waves, found no imaginary mode at its own wavevectors.", "The remaining notes are on the crystal's structure and ground state.", "The ground state's band edges weren't searched for again with spin–orbit coupling, so its gap with that may be too wide."]}, "run_times": {"this_property": ["r²SCAN+rVV10 finite-difference Γ-point phonons with their ground state (20 atoms, 32 k-points): 3.7 min on 16 vCPUs (AMD EPYC).", "r²SCAN DFPT permittivity and Born charges with their ground state (20 atoms, 32 k-points, further k-points of its own for the field's response): 3.0 min on 16 vCPUs (AMD EPYC).", "r²SCAN DFPT Raman tensors and χ⁽²⁾ with their ground state (20 atoms, 4×4×4 k-mesh, 7×7×7 k-mesh for the density and further k-points of its own for the field's response): 4.7 min on 16 vCPUs (AMD EPYC).", "Together these used 3.1 vCPU-hours."]}}